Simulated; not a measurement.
{"formula": "Zr3FeGa3", "space_group": "C2/m", "property": "magnetic ground state among collinear orders", "method": {"name": "r²SCAN", "program": "dft", "known_error": "On metals of V to Ni other than oxides and halides in our tests, it told rightly whether a magnet has a net moment or is an antiferromagnet in 82 of 96, made strong magnets' net moments 14% too large on average, and gave moments to 13 of 22 that have no magnetic order. Its competing phases and elements may have used any of our builds. Put on one zero, their energies agreed within 0.13 meV per atom in nine of ten, but about one magnetic run in fifty ended in another state."}, "notes": ["The moments are spins alone, and a site's is that within a sphere whose radius is about 0.4 of its atom's shortest bond.", "A label such as Zr1 counts that element's sites, in the structure's order.", "r²SCAN puts the magnetic metals Cr, Fe and Co too low in energy beside many of their compounds, so one that has been made can seem unstable, most of all where that element is among its competing phases.", "Plain r²SCAN's moments in the antiferromagnetic metals that we tested were about right where the measured ones are large, but 1 to 2 μB too high where those are about 2 μB or less. Plain r²SCAN also gives moments, small or large, to many metals that have no magnetic order."], "caution": "Some of these results are doubtful; see the notes after them.", "structure": {"cell": {"a": 10.32, "b": 3.925, "c": 13.319, "beta": 109.75}, "sites": [["Zr", "4i", 0.0239, 0, 0.3769], ["Zr", "4i", 0.1084, 0, 0.9219], ["Zr", "4i", 0.2418, 0, 0.2299], ["Fe", "4i", 0.2658, 0, 0.5967], ["Ga", "4i", 0.3733, 0, 0.4536], ["Ga", "4i", 0.3844, 0, 0.9252], ["Ga", "4i", 0.4715, 0, 0.769]], "relaxed_in": "r²SCAN", "starting_structure": "a calculated one from the Alexandria database"}, "values": {"magnetic_order": "antiferromagnetic", "kind_of_order_is_decided_in_this_method": true, "net_moment_μB_per_formula_unit": 0.0, "site_moments_μB": {"Zr1": [0.09, -0.09], "Zr2": [0.09, -0.09], "Zr3": [0.2, -0.2], "Fe": [2.6, -2.6]}, "list_of_orders": [{"order": "the ground state's order (spins opposed in none of the Fe–Fe pairs at 3.18 Å, all at 5.27 Å and all at 10.21 Å)", "energy_meV_per_magnetic_atom": -3.8}, {"order": "spins opposed in none of the Fe–Fe pairs at 3.18 Å, none at 5.27 Å and all at 10.21 Å", "energy_meV_per_magnetic_atom": -3.3}, {"order": "parallel spins", "energy_meV_per_magnetic_atom": 0}, {"order": "spins opposed in all of the Fe–Fe pairs at 3.18 Å, all at 5.27 Å and all at 10.21 Å", "energy_meV_per_magnetic_atom": 8.3}]}, "ground_state": {"method": "r²SCAN", "program": "dft", "energy_above_hull_meV_per_atom": 67}, "notes_on_the_results": {"notes": ["By their coarse meshes of k-points, the list's energies can be several meV off.", "Spins are parallel out to 3.93 Å, and opposed in all of the Fe–Fe pairs at 5.21 Å and in all at 5.52 Å. The spins form alternating (100) layers, 4.9 Å apart.", "This is the lowest state found from 15 collinear starts. The list's distances and energies, per Fe, are from rougher runs with fewer k-points, on the structure relaxed from parallel spins. With the two compared states relaxed and with the full k-points, this state lies 14.2 meV per Fe below parallel spins. The list leaves out further states, from +11.1 up."]}}